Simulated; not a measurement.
{"formula": "CuSCN", "space_group": "Pbca", "property": "relaxed structure and ground state", "method": {"name": "r²SCANh", "program": "dft", "in_general": "The crystal is relaxed with density functional theory in a plane-wave PAW code, using r²SCANh, a hybrid of r²SCAN with a tenth of exact exchange, with spin. DFT starts from a learned potential's guess (PET-MAD or PET-OMat) where that lies near the starting structure, and from the starting structure too where the guess goes far. A few collinear magnetic orders are tried wherever a moment survives, and the relaxation keeps the starting symmetry unless such an order lowers it. All this is at 0 K, for perfectly ordered crystals, without zero-point energy, spin–orbit coupling, a Hubbard U or long-range dispersion forces. Here r²SCAN relaxes each crystal first and searches its magnetic orders. r²SCANh then relaxes it again on a coarser k-mesh, and its energy is corrected to the usual mesh by the change that r²SCAN shows between the two. That leaves an error of about 2 meV per atom in an insulator, and up to 20 in a metal. Where both functionals give a crystal no moments and a gap of over 0.15 eV, and r²SCAN shows that the coarser mesh displaces its structure, that is corrected in the same way."}, "values": {"volume_Å3_per_atom": 16.29, "density_g_per_cm3": 3.1, "formation_energy_eV_per_atom": 0.121, "band_gap_eV": 3.42, "least_direct_gap_eV": 3.49, "magnetic_order": "none"}, "structure": {"cell": {"a": 6.613, "b": 10.973, "c": 7.183}, "sites": [["Cu", "8c", 0.1407, 0.1855, 0.1534], ["C", "8c", 0.1382, 0.5762, 0.7955], ["N", "8c", 0.119, 0.0207, 0.2335], ["S", "8c", 0.17, 0.7152, 0.8817]], "relaxed_in": "r²SCANh", "starting_structure": "a calculated one from the Materials Project", "before_relaxation": {"space_group": "Pbca", "cell": {"a": 6.659, "b": 11.005, "c": 7.223}, "sites": [["Cu", "8c", 0.1363, 0.1841, 0.1561], ["C", "8c", 0.1397, 0.5782, 0.7954], ["N", "8c", 0.118, 0.0194, 0.2319], ["S", "8c", 0.1738, 0.7165, 0.8825]]}}, "notes_on_the_results": {"notes": ["Relaxed CuSCN: space group Pbca, 32 atoms in the primitive cell, 16.29 Å³ per atom, 3.10 g/cm³", "Neighbours: Cu has 1 N at 1.90 Å and 3 S (1 at 2.33 and 2 at 2.34 Å) [CuNS₃ tetrahedron, angles 104 to 115°]. C has 1 N at 1.16 Å and 1 S at 1.66 Å (N–C–S 179°). N has 1 C at 1.16 Å and 1 Cu at 1.90 Å (C–N–Cu 168°). S has 1 C at 1.66 Å and 3 Cu (1 at 2.33 and 2 at 2.34 Å). The shortest Cu–Cu distance is 3.59 Å.", "Formation energy: 0.121 eV per atom, from fcc Cu (space group Fm-3m), graphite (space group P6_3/mmc), N₂ molecules and orthorhombic S₈ (space group Fddd).", "Magnetism: no moments.", "r²SCAN had relaxed the crystal to 16.12 Å³ per atom.", "Band gap (r²SCANh): 3.42 eV, indirect, from Γ to a point near k = (0, 0.5, 0.41). The least direct gap is 3.49 eV, at Γ. On this structure r²SCAN's gap is 2.64 eV, and its least direct gap is 2.72 eV. Here k is in the reciprocal axes of the conventional cell."]}, "run_times": {"this_calculation": ["The learned potential PET-MAD, first guess at the structure, which DFT may not use (32 atoms): 11 s on 4 vCPUs (Intel Xeon).", "r²SCAN single point, 3 runs (32 atoms): from 8 s (24 k-points, spin-polarised) to 10 s (72 k-points) on 16 vCPUs (AMD EPYC), summing to 27 s.", "r²SCAN single point (32 atoms, 12 k-points): 10 s on 4 vCPUs (AMD EPYC).", "r²SCAN relaxation (32 atoms, 24 k-points, 5 steps): 8 s on 16 vCPUs (AMD EPYC).", "r²SCANh relaxation (32 atoms, 12 k-points, 5 steps): 69 s on 16 vCPUs (AMD EPYC).", "r²SCAN single point with band energies, 2 runs (32 atoms, 24 k-points): 13 s (bands at 45 k-points) and 15 s (bands at 15 k-points) on 16 vCPUs (AMD EPYC).", "r²SCAN single point with band energies (32 atoms, 24 k-points, bands at 7 k-points): 30 s on 4 vCPUs (AMD EPYC).", "r²SCANh single point with band energies (32 atoms, 24 k-points, bands at 1 k-point): 26 s on 32 vCPUs (AMD EPYC).", "Together these used 52 vCPU-minutes."]}}